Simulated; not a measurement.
{"material": "A free film of monoclinic (P2₁/c) ZrO2 with (111) faces, 5 layers of cations thick, at its crystal's own lattice, with 4 × (O replaced by NH) on each face of the cell", "series": ["A free film of monoclinic (P2₁/c) ZrO2 with (111) faces, 5 layers of cations thick, at its crystal's own lattice, with both faces ended alike. What changes is the ending.", "A free film of a compound in the phase monoclinic (P2₁/c) with (111) faces, 5 layers of cations thick, at its crystal's own lattice, with 4 × (O replaced by NH) on each face of the cell. What changes is the compound.", "A free film of ZrO2 with faces that come from the fluorite cube's {111}, 5 layers of cations thick, at its crystal's own lattice, with 4 × (O replaced by NH) on each face of the cell. What changes is the phase and its face.", "A free film of monoclinic (P2₁/c) ZrO2 with (111) faces, 5 layers of cations thick, at its crystal's own lattice, with n × (O replaced by NH) on each face of the cell. What changes is the number n."], "method": "Plane-wave PAW DFT in VASP 6.6.1, with static nuclei and a 600 eV cutoff, on a neutral periodic film of Zr20O32N8H8 with 14 Å of vacuum and a dipole correction. It was cut from the crystal's r²SCAN+rVV10 structure (indexed on a cell of 5.130, 5.234 and 5.291 Å at 90.0°, 99.1° and 90.0°), with a face of 7.328 × 7.442 Å at 115.0°. Energies are on a 1×2 k-mesh that is shifted off Γ. Levels are on a 2×2 one with Γ, which can miss a band's edge, and so are HSE06's energies, as differences from r²SCAN+rVV10's. One-shot HSE06 is HSE06's energy and levels on r²SCAN+rVV10's orbitals, without self-consistency. There is no vibrational energy, substrate or electrode. The learned potential PET-MAD, with an electrostatic term of ours, relaxed 699 arrangements of a face on 1 cut of the crystal, with the inside held, and then 48 whole films. It also relaxed 3 starts made from the forms that like films take at another thickness or strain, in a smaller cell or in a like compound. With steps from PET-MAD, r²SCAN+rVV10 relaxed 3 structures, and this is the lowest that keeps the phase. The others ended +0.15 and +0.16 eV from it. No larger cell was searched, and no other phase unless this film or a like one fell into it. Every atom was free, with no symmetry. The other functionals' values are single points on that structure and on its crystal's. By our own marks, a film keeps its phase if at most a twentieth of its middle layers' bonds break, as few are new, and as vectors they lie within 0.42 Å of the crystal's on average. A bond that moves by over 1.2 Å counts as broken.", "known_errors": ["We have no measured energy for this sort of ending.", "The crystals' ionisation energies in HSE06, one-shot or self-consistent, against 9 from photoemission on oxides and GaN: 7% off on average (our mark is 10%), and 3 are too large in size; the changes between them are 71% off (mark 50%), and 24 of 27 go the right way. This missed our marks.", "A search with twice the effort, from another seed, found a lower form, by over 0.02 J/m², in 3 of 34 films with an ending or moved ions that keep their phase. The largest gain was 0.09 J/m², or 8% of their mean surface energy.", "The records give the forms so found, but a film with no such start may have missed as much.", "With hydrogen on the faces, the levels depend on which of several nearly tied arrangements is lowest. In 33 of our first 94 watered films with several forms, those within 0.1 eV of each other differed by over 0.5 eV in the vacuum's step, and by up to 1.9 eV, or 30% of an ionisation energy.", "In PBEsol, Quantum ESPRESSO's energies for each area differ from VASP's by 1.1% on average, in 82 of our bare films.", "On average over the 319 of our bare ZrO2 films that had both, one-shot HSE06 differs from self-consistent HSE06 by 0.2% in the energy for each area, +0.05 eV (+0.6%) in the ionisation energy and +0.12 eV (+2.4%) in the gap."], "thickness_at_the_crystal's_density_nm": 1.42, "r²SCAN+rVV10_phase": "Of the 56 bonds that its middle has as cut, it has broken 0, and it has made 0 new. As vectors they lie 0.03 Å from the crystal's. The coordination there is 6.7. So it keeps its phase.", "energies": {"about": "The film's energy over that of its crystal and the gases, for the area of its two faces, so it's their mean. The cell takes up 8 NH3 and gives off 8 H2O, as free molecules at 0 K.", "surface_energy_J_per_m2": {"r²SCAN+rVV10": 3.017, "r²SCAN": 2.836, "PBEsol": 2.632, "LDA": 2.873, "one-shot HSE06": 2.633, "spread_as_percent_of_the_main_value": 13}, "the_compound's_usual_phase": "monoclinic (P2₁/c)", "the_film's_energy_over_that_phase's_crystal_and_the_gases_meV_per_cation": {"r²SCAN+rVV10": 930.4, "r²SCAN": 874.6, "PBEsol": 811.7, "LDA": 886.1, "one-shot HSE06": 812.0}, "coverage": "8.09 × (O replaced by NH) per nm²", "energy_of_the_change_from_the_bare_film_eV": {"for": "each (O replaced by NH)", "r²SCAN+rVV10": 1.12, "r²SCAN": 1.153, "PBEsol": 1.04, "LDA": 1.044, "one-shot HSE06": 1.072, "methods_agree_on_the_sign": "yes"}}, "r²SCAN+rVV10_stress": {"about": "The film's stress beyond its crystal's, as the mean of its two faces. It's positive where a face would shrink, and x is along the cell's first axis.", "surface_stress_N_per_m": {"xx": 3.26, "yy": 1.23, "xy": -0.82}}, "levels_eV": {"the_top's_vacuum_over_the_bottom's": {"r²SCAN+rVV10": 0.0, "r²SCAN": 0.0, "PBEsol": 0.0, "LDA": 0.0}, "about_the_edges": "Against the vacuum beside each face. The film's own edges are its last filled and first empty levels, wherever in the film they lie. The crystal's edges are those of the bulk, placed by the mean potential at the middle layers' cations, so they leave out surface states and confinement.", "the_film's_own_edges": {"r²SCAN+rVV10": {"top": {"ionisation_energy": 5.28, "electron_affinity": 1.4}, "bottom": {"ionisation_energy": 5.28, "electron_affinity": 1.4}, "gap": 3.88}, "one-shot HSE06": {"top": {"ionisation_energy": 5.88, "electron_affinity": 0.98}, "bottom": {"ionisation_energy": 5.88, "electron_affinity": 0.98}, "gap": 4.9}}, "the_crystal's_edges": {"r²SCAN+rVV10": {"top": {"ionisation_energy": 5.6, "electron_affinity": 1.45}, "bottom": {"ionisation_energy": 5.6, "electron_affinity": 1.45}, "gap": 4.15}, "one-shot HSE06": {"top": {"ionisation_energy": 6.33, "electron_affinity": 1.02}, "bottom": {"ionisation_energy": 6.33, "electron_affinity": 1.02}, "gap": 5.31}}, "change_in_the_crystal's_ionisation_energy_from_the_bare_film_as_the_faces'_mean": {"r²SCAN+rVV10": -1.6, "one-shot HSE06": -1.6, "methods_agree_on_the_sign": "yes"}}, "r²SCAN+rVV10_structure": {"about": "Coordinations are Hoppe's effective ones, with their weighted bond lengths. An anion's charge is Bader's, with its hydrogens'. A face's anions are those down to 1.2 Å under its outer layer of cations.", "space_group_within_0.05_A": "P-1", "its_cut_leaves_two_like_faces": true, "the_crystal": {"coordination": 6.7, "bond_A": 2.143, "bader_charge_e": 2.67, "anions": ["4 O on 3 cations at 2.10 Å, -1.31 e", "4 O on 4 cations at 2.21 Å, -1.36 e"]}, "layers_of_cations_from_the_top": {"coordination": [5.6, 6.7, 6.7, 6.7, 5.6], "bond_A": [2.155, 2.145, 2.141, 2.145, 2.155], "bader_charge_e": [2.55, 2.66, 2.67, 2.66, 2.55]}, "spacings_between_them_A": [2.805, 2.84, 2.84, 2.805], "their_changes_from_the_crystal's_percent": [-1.2, 0.0, 0.0, -1.2], "each_face's_anions_and_any_foreign_ones_inside": {"top": ["1 N on 4 cations at 2.17 Å, -1.65 e", "2 NH on 3 cations at 2.28 Å, -1.27 e", "1 NH2 on 2 cations at 2.31 Å, -0.65 e", "1 O on 2 cations at 2.03 Å, -1.30 e", "1 O on 3 cations at 2.16 Å, -1.34 e", "1 O on 4 cations at 2.20 Å, -1.37 e"], "bottom": ["1 N on 4 cations at 2.17 Å, -1.65 e", "2 NH on 3 cations at 2.28 Å, -1.27 e", "1 NH2 on 2 cations at 2.31 Å, -0.66 e", "1 O on 2 cations at 2.03 Å, -1.30 e", "1 O on 3 cations at 2.16 Å, -1.34 e", "1 O on 4 cations at 2.20 Å, -1.37 e"]}, "cell_A": [[7.328, 0.0, 0.0], [-3.15, 6.743, 0.0], [0.0, 0.0, 29.9]], "fractional_positions": {"H": "0.2357 0.2274 0.7661; 0.9768 0.3714 0.7586; 0.4733 0.3023 0.7542; 0.9263 0.8212 0.7521; 0.6392 0.3327 0.2479; 0.0922 0.8516 0.2457; 0.5887 0.7827 0.2413; 0.3298 0.9266 0.2339", "N": "0.3352 0.2629 0.7403; 0.9717 0.3610 0.7246; 0.9478 0.8474 0.7184; 0.1292 0.1675 0.6599; 0.4362 0.9863 0.3401; 0.6176 0.3064 0.2816; 0.5938 0.7930 0.2754; 0.2302 0.8910 0.2597", "O": "0.5310 0.0004 0.7160; 0.5728 0.5238 0.6727; 0.1806 0.6822 0.6713; 0.7871 0.2804 0.6485; 0.6939 0.9068 0.6348; 0.3564 0.0102 0.6254; 0.8993 0.6665 0.6199; 0.3034 0.5047 0.6121; 0.5408 0.3381 0.5783; 0.9388 0.1704 0.5704; 0.4863 0.8254 0.5634; 0.1471 0.9321 0.5543; 0.0486 0.5600 0.5412; 0.7139 0.6705 0.5319; 0.2667 0.3291 0.5237; 0.6624 0.1613 0.5178; 0.9030 0.9925 0.4822; 0.2988 0.8247 0.4763; 0.8516 0.4833 0.4681; 0.5169 0.5938 0.4588; 0.4183 0.2217 0.4457; 0.0791 0.3285 0.4366; 0.6266 0.9834 0.4296; 0.0247 0.8157 0.4217; 0.2620 0.6491 0.3878; 0.6662 0.4874 0.3801; 0.2090 0.1437 0.3746; 0.8715 0.2471 0.3652; 0.7782 0.8734 0.3515; 0.3848 0.4716 0.3287; 0.9926 0.6301 0.3273; 0.0343 0.1535 0.2840", "Zr": "0.2641 0.9916 0.6932; 0.8091 0.0598 0.6929; 0.2660 0.4405 0.6855; 0.8571 0.5443 0.6834; 0.6196 0.6483 0.6002; 0.1885 0.7199 0.5969; 0.6561 0.1222 0.5919; 0.2158 0.1892 0.5908; 0.9875 0.3054 0.5054; 0.5491 0.3771 0.5029; 0.0164 0.7767 0.4971; 0.5780 0.8484 0.4946; 0.3497 0.9646 0.4092; 0.9093 0.0316 0.4081; 0.3770 0.4339 0.4031; 0.9459 0.5056 0.3998; 0.7082 0.6095 0.3166; 0.2994 0.7133 0.3144; 0.7562 0.0942 0.3071; 0.3011 0.1623 0.3068"}}, "run_times": ["a crystal's r²SCAN+rVV10 relaxation in VASP, with steps from PET-MAD (12 atoms): 274 s on 16 vCPUs (AMD EPYC).", "a search of the faces with the learned potential PET-MAD, 5 runs (60 to 68 atoms): 219 to 386 s each on 16 vCPUs (AMD EPYC, Intel Xeon).", "a film's r²SCAN+rVV10 relaxation in VASP, with steps from PET-MAD, 4 runs (60 to 68 atoms): 709 to 971 s each on 16 vCPUs (AMD EPYC, Intel Xeon).", "relaxations with the learned potential PET-MAD, 3 runs (60 to 68 atoms): 29 to 36 s each on 8 vCPUs (AMD EPYC).", "a film's single points in VASP, in r²SCAN+rVV10, r²SCAN, PBEsol and the LDA, with Bader's charges by critic2, 2 runs (60 to 68 atoms): 962 to 1,746 s each on 16 vCPUs (AMD EPYC, Intel Xeon).", "a film's one-shot HSE06 single point in VASP, after one in r²SCAN+rVV10 (68 atoms): 1,335 s on 32 vCPUs (AMD EPYC).", "a crystal's single points in VASP, in r²SCAN+rVV10, r²SCAN, PBEsol and the LDA, with Bader's charges by critic2 (12 atoms): 274 s on 8 vCPUs (AMD EPYC).", "a crystal's one-shot HSE06 single point in VASP, after one in r²SCAN+rVV10, 2 runs (12 atoms): 165 to 197 s each on 8 vCPUs (AMD EPYC, Intel Xeon).", "a crystal's single points in VASP, in r²SCAN+rVV10, r²SCAN, PBEsol and the LDA, with Bader's charges by critic2 (12 atoms): 179 s on 16 vCPUs (AMD EPYC).", "a film's one-shot HSE06 single point in VASP, after one in r²SCAN+rVV10 (60 atoms): 1,140 s on 16 vCPUs (AMD EPYC).", "a molecule's r²SCAN+rVV10 relaxation in VASP, and its single points in the other functionals, 2 runs (3 to 4 atoms): 344 to 457 s each on 16 vCPUs (AMD EPYC, Intel Xeon)."]}